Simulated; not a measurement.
{"formula": "Y3Ag", "space_group": "P4/mmm", "property": "a calculation that gave no result", "of": {"calculation": "the spins' linear response", "settings": {"transition": "Curie", "functional": "r2SCAN"}}, "method": {"name": "the spins' linear response, for the crystal as relaxed in r²SCAN", "program": "dft"}, "notes": ["The remaining notes are on the crystal's structure and ground state.", "r²SCAN can give a metal moments that are too large, or that the real one lacks, and can choose the wrong order."], "caution": "The crystal's structure or ground state is in some doubt; see the notes after the results.", "structure": {"cell": {"a": 3.639, "c": 8.754}, "sites": [["Y", "1a", 0, 0, 0], ["Y", "2h", 0.5, 0.5, 0.2943], ["Ag", "1b", 0, 0, 0.5]], "relaxed_in": "r²SCAN", "starting_structure": "a calculated one from the Alexandria database"}, "ground_state": {"method": "r²SCAN", "program": "dft", "energy_above_hull_meV_per_atom": 49, "magnetic_order": "ferromagnetic", "kind_of_order_is_decided_in_this_method": false}, "notes_on_the_results": {"notes": ["The calculation in r²SCAN gave no ordering temperature. The response couldn't be completed, as happens where a moment dies on the finer mesh or the state is unstable, so there are no values.", "The remaining notes are on the crystal's structure and ground state.", "The magnetic order is undecided, since the lowest states are too close to rank with confidence."]}, "run_times": {"this_calculation": ["r²SCAN single point (4 atoms, 128 k-points, spin-polarised, light settings): 8 s on 4 vCPUs (AMD EPYC).", "r²SCAN single point with exchange couplings, stopped by an error (4 atoms, 1,000 k-points, spin-polarised): 23 s on 16 vCPUs (AMD EPYC).", "Together these used 6.7 vCPU-minutes."]}}